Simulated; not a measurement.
{"material": "amorphous Si₀.₆Ti₀.₄O₂ on Ge", "family": "amorphous insulators on silicon, germanium and other cubic channels", "design": {"channel": "Ge", "host": "Si", "guest": "Ti", "share": 0.4, "nitrogen": 0}, "what": "one cell of amorphous Si₀.₆Ti₀.₄O₂", "formula": "Ti15O74Si22", "method": "Quenched from the melt with the learned potential PET-MAD, which also gave the vibrations, and relaxed with its cell in r²SCAN (our DFT code). The gap with vibrations is from one snapshot, so its difference from the gap at rest is noisy. A gap is at Γ. It passes over one filled level for every 20 anions, and up to as many empty ones that are spread over fewer than ten atoms. The optical permittivity is from r²SCAN in VASP.", "check_against_measurements": {"summary": "This method failed its check, against internal photoemission from one group on 12 channels and photoemission from seven groups on silicon. Between channels, a change in the insulator's conduction edge over the channel's valence edge was 0.68 eV off (root mean square), where 0.5 was allowed and predicting no change gives 0.70. A change of insulator was 0.69 eV off for electrons, against 0.64, and 0.87 for holes, against 0.92. Without silica, both were about twice as far off as predicting no change. Against internal photoemission, the conduction edges of insulators other than silica lay 0.5 eV too low on silicon, on average, and 0.5 eV too high on germanium. Barriers for holes were 0.7 eV too high on average, and Al₂O₃'s and HfO₂'s on silicon 0.9 to 2.3 eV too high. Nine of the alloy channels weren't compared, SiGe among them. The channel's gap, which the barrier for electrons subtracts, is unchecked, as are the density, the permittivity and the bonds.", "properties": {}}, "caveats": ["By our own rule, a cell is partly crystallised if its cations' strongest Bragg peak is over half a perfect crystal's. Glassy ones have 0.15 to 0.4 of it, and some lie between.", "The hybrid's gaps of these glasses can miss those of real films by about 2 eV either way. Silica's is 9.9 eV against a measured 8.9 (Afanas'ev and Stesmans, 2000)."], "quench_ps": 13.8, "partly_crystallised": false, "density_g_cm3": 2.543, "optical_permittivity_zz": 2.932, "gap_ev": {"r2scan": 4.014, "hse06": 5.15, "dielectric_dependent_pbe0": 6.863, "dielectric_dependent_pbe0_with_vibrations": 6.052}, "cations": {"Si": {"anions_around": 4.0, "median_bond_angstrom": 1.621}, "Ti": {"anions_around": 4.933, "median_bond_angstrom": 1.846}}, "largest_force_left_ev_angstrom": 0.025, "structure_from_learned_potential": {"lattice_angstrom": [[11.894, 0.0, 0.0], [0.0, 11.894, 0.0], [0.0, 0.0, 11.894]], "sites_fractional": [["O", 0.211, 0.7929, 0.2835], ["O", 0.1756, 0.4806, 0.4079], ["O", 0.6862, 0.0229, 0.5639], ["O", 0.4462, 0.309, 0.2315], ["Si", 0.4507, 0.0434, 0.347], ["Si", 0.7092, 0.3009, 0.5864], ["Si", 0.7035, 0.7261, 0.3684], ["Ti", 0.5225, 0.3579, 0.3835], ["O", 0.2544, 0.8444, 0.4985], ["O", 0.3927, 0.4254, 0.4379], ["O", 0.0319, 0.312, 0.649], ["Ti", 0.5971, 0.2103, 0.1935], ["O", 0.2152, 0.1859, 0.2798], ["O", 0.8342, 0.5658, 0.7633], ["O", 0.029, 0.3149, 0.3826], ["Ti", 0.6822, 0.5147, 0.735], ["Si", 0.6515, 0.4651, 0.1853], ["O", 0.0536, 0.5632, 0.6908], ["O", 0.1376, 0.9835, 0.3665], ["Si", 0.2677, 0.4249, 0.4924], ["O", 0.1146, 0.056, 0.0614], ["Si", 0.292, 0.4843, 0.9177], ["O", 0.3524, 0.952, 0.3351], ["Si", 0.5486, 0.7042, 0.558], ["O", 0.1547, 0.6503, 0.0873], ["O", 0.6024, 0.0137, 0.7759], ["Si", 0.3109, 0.7857, 0.6072], ["O", 0.462, 0.0954, 0.2173], ["O", 0.2372, 0.5569, 0.8189], ["O", 0.1955, 0.4331, 0.9981], ["O", 0.7558, 0.4049, 0.6564], ["O", 0.6756, 0.8067, 0.8139], ["O", 0.6531, 0.5683, 0.8808], ["Si", 0.8684, 0.5823, 0.2722], ["O", 0.6654, 0.2054, 0.6756], ["O", 0.602, 0.3389, 0.5124], ["O", 0.6116, 0.618, 0.6416], ["O", 0.735, 0.848, 0.4232], ["O", 0.9924, 0.4145, 0.8384], ["Ti", 0.1333, 0.9227, 0.9838], ["Ti", 0.0029, 0.1465, 0.0987], ["Ti", 0.6627, 0.7046, 0.9279], ["O", 0.6949, 0.9605, 0.9703], ["O", 0.3514, 0.8836, 0.6951], ["O", 0.8065, 0.6376, 0.3808], ["O", 0.311, 0.2144, 0.0501], ["O", 0.9805, 0.1269, 0.2442], ["O", 0.4771, 0.0872, 0.6255], ["Ti", 0.0102, 0.6612, 0.0379], ["O", 0.1613, 0.2585, 0.8324], ["Ti", 0.3479, 0.199, 0.5593], ["Si", 0.2372, 0.8911, 0.373], ["O", 0.0316, 0.826, 0.03], ["O", 0.5602, 0.9774, 0.3902], ["O", 0.0238, 0.1276, 0.4933], ["O", 0.7803, 0.511, 0.1978], ["O", 0.6996, 0.1018, 0.1416], ["Ti", 0.2568, 0.7452, 0.146], ["Si", 0.4544, 0.3268, 0.7722], ["O", 0.2602, 0.8548, 0.0393], ["Ti", 0.0908, 0.1265, 0.3526], ["Si", 0.9631, 0.5432, 0.7932], ["Si", 0.7678, 0.0107, 0.073], ["O", 0.4058, 0.3095, 0.6459], ["O", 0.6532, 0.3404, 0.1304], ["O", 0.2537, 0.4955, 0.6081], ["Ti", 0.2912, 0.2036, 0.8995], ["O", 0.9536, 0.1928, 0.8135], ["O", 0.977, 0.5183, 0.316], ["O", 0.1355, 0.4065, 0.2064], ["Ti", 0.9363, 0.0499, 0.8547], ["Si", 0.0389, 0.2977, 0.7847], ["O", 0.4117, 0.1526, 0.4205], ["O", 0.5722, 0.5465, 0.1119], ["Si", 0.4704, 0.6231, 0.0656], ["O", 0.7856, 0.7256, 0.0228], ["O", 0.3868, 0.5532, 0.9837], ["O", 0.8174, 0.2547, 0.5158], ["Si", 0.0799, 0.4303, 0.3276], ["Si", 0.1889, 0.5795, 0.6933], ["O", 0.4131, 0.7015, 0.5716], ["Si", 0.6398, 0.9224, 0.4864], ["Si", 0.698, 0.9373, 0.8354], ["Si", 0.7971, 0.7739, 0.1481], ["O", 0.0334, 0.288, 0.0565], ["O", 0.236, 0.2911, 0.5074], ["O", 0.4345, 0.1958, 0.8225], ["O", 0.82, 0.9784, 0.7903], ["Si", 0.0872, 0.4135, 0.0785], ["O", 0.6218, 0.2286, 0.3318], ["O", 0.9908, 0.5083, 0.0733], ["Ti", 0.9692, 0.2628, 0.5198], ["O", 0.5902, 0.6805, 0.428], ["O", 0.9058, 0.6941, 0.1917], ["O", 0.0592, 0.97, 0.8489], ["O", 0.2154, 0.7094, 0.6647], ["Si", 0.6096, 0.0846, 0.6586], ["O", 0.5772, 0.8382, 0.5739], ["O", 0.8167, 0.9083, 0.1488], ["O", 0.0006, 0.6343, 0.8908], ["O", 0.5627, 0.4039, 0.7716], ["Ti", 0.3418, 0.2062, 0.1985], ["O", 0.8823, 0.0714, 0.0129], ["O", 0.2687, 0.0995, 0.6454], ["Ti", 0.3666, 0.0298, 0.7357], ["O", 0.3915, 0.6759, 0.163], ["O", 0.6003, 0.4642, 0.3123], ["O", 0.3555, 0.3744, 0.8616], ["O", 0.5303, 0.7267, 0.9996], ["O", 0.693, 0.7461, 0.2324], ["O", 0.2876, 0.0512, 0.8707]]}, "structure_after_r2scan": {"lattice_angstrom": [[11.124, 0.024, -0.066], [0.024, 11.849, 0.1], [-0.066, 0.1, 12.486]], "sites_fractional": [["O", 0.2584, 0.8064, 0.2949], ["O", 0.2173, 0.4973, 0.3883], ["O", 0.6959, 0.0217, 0.5494], ["O", 0.4358, 0.2817, 0.1722], ["Si", 0.4202, 0.0615, 0.3735], ["Si", 0.7551, 0.2964, 0.601], ["Si", 0.6969, 0.7369, 0.3494], ["Ti", 0.5428, 0.3317, 0.4083], ["O", 0.2168, 0.8222, 0.5039], ["O", 0.4166, 0.4126, 0.4709], ["O", 0.0555, 0.3174, 0.6591], ["Ti", 0.5884, 0.2137, 0.1907], ["O", 0.1957, 0.1744, 0.2661], ["O", 0.8185, 0.5788, 0.7996], ["O", 0.0264, 0.3646, 0.394], ["Ti", 0.6739, 0.5045, 0.7251], ["Si", 0.6642, 0.4542, 0.2002], ["O", 0.0451, 0.5757, 0.7025], ["O", 0.0841, 0.9412, 0.3519], ["Si", 0.2775, 0.4407, 0.4948], ["O", 0.0761, 0.0432, 0.1152], ["Si", 0.3, 0.4728, 0.9213], ["O", 0.2942, 0.0011, 0.4031], ["Si", 0.5552, 0.696, 0.5411], ["O", 0.1524, 0.6659, 0.1082], ["O", 0.5936, 0.0006, 0.7441], ["Si", 0.3064, 0.7836, 0.6015], ["O", 0.4265, 0.0746, 0.2426], ["O", 0.246, 0.5297, 0.8123], ["O", 0.1977, 0.4291, 0.003], ["O", 0.7876, 0.4065, 0.6685], ["O", 0.6791, 0.8008, 0.8114], ["O", 0.6019, 0.5685, 0.843], ["Si", 0.8829, 0.6038, 0.2749], ["O", 0.7101, 0.1911, 0.6782], ["O", 0.6406, 0.323, 0.5214], ["O", 0.6161, 0.5982, 0.616], ["O", 0.7203, 0.865, 0.3898], ["O", 0.9924, 0.4192, 0.8408], ["Ti", 0.1186, 0.937, 0.0146], ["Ti", 0.9678, 0.1536, 0.1181], ["Ti", 0.6867, 0.6774, 0.8996], ["O", 0.6588, 0.9733, 0.9447], ["O", 0.3643, 0.8921, 0.6614], ["O", 0.8165, 0.6617, 0.3745], ["O", 0.2897, 0.1507, 0.0335], ["O", 0.94, 0.1467, 0.2567], ["O", 0.4889, 0.1196, 0.6146], ["Ti", 0.0045, 0.6635, 0.04], ["O", 0.1596, 0.2501, 0.841], ["Ti", 0.3426, 0.2186, 0.5673], ["Si", 0.213, 0.887, 0.389], ["O", 0.0142, 0.8302, 0.0232], ["O", 0.5223, 0.976, 0.4171], ["O", 0.067, 0.1384, 0.4698], ["O", 0.7943, 0.5124, 0.2217], ["O", 0.6515, 0.0885, 0.1238], ["Ti", 0.27, 0.7558, 0.1576], ["Si", 0.4541, 0.3163, 0.7796], ["O", 0.2596, 0.8748, 0.0636], ["Ti", 0.0758, 0.0947, 0.3347], ["Si", 0.9629, 0.5509, 0.8081], ["Si", 0.7304, 0.0101, 0.0512], ["O", 0.3768, 0.3217, 0.6694], ["O", 0.6849, 0.3304, 0.1484], ["O", 0.2438, 0.5148, 0.5976], ["Ti", 0.2925, 0.1749, 0.891], ["O", 0.9318, 0.2102, 0.8098], ["O", 0.0138, 0.5635, 0.3077], ["O", 0.1403, 0.4098, 0.207], ["Ti", 0.9206, 0.0735, 0.8676], ["Si", 0.0376, 0.3033, 0.7855], ["O", 0.4153, 0.1879, 0.4269], ["O", 0.5819, 0.5267, 0.1167], ["Si", 0.4883, 0.6153, 0.0609], ["O", 0.8031, 0.6975, 0.0176], ["O", 0.3935, 0.5533, 0.9815], ["O", 0.8674, 0.257, 0.5312], ["Si", 0.1002, 0.455, 0.3231], ["Si", 0.1913, 0.5805, 0.6997], ["O", 0.4114, 0.7028, 0.5552], ["Si", 0.6368, 0.922, 0.4798], ["Si", 0.689, 0.9339, 0.824], ["Si", 0.7834, 0.7647, 0.1292], ["O", 0.0271, 0.2862, 0.0681], ["O", 0.2195, 0.313, 0.5103], ["O", 0.4458, 0.1821, 0.8168], ["O", 0.8222, 0.9792, 0.7955], ["Si", 0.0862, 0.4121, 0.085], ["O", 0.6126, 0.212, 0.3288], ["O", 0.9861, 0.5101, 0.0738], ["Ti", 0.0281, 0.2779, 0.5173], ["O", 0.5856, 0.6816, 0.4135], ["O", 0.9065, 0.7095, 0.1873], ["O", 0.0642, 0.0185, 0.8908], ["O", 0.2315, 0.7111, 0.6881], ["Si", 0.6273, 0.088, 0.6433], ["O", 0.6049, 0.8228, 0.5661], ["O", 0.7841, 0.8998, 0.1126], ["O", 0.0162, 0.6354, 0.8991], ["O", 0.5781, 0.3778, 0.7604], ["Ti", 0.3214, 0.1756, 0.1748], ["O", 0.851, 0.0864, 0.0126], ["O", 0.2691, 0.1098, 0.6414], ["Ti", 0.3835, 0.03, 0.719], ["O", 0.4106, 0.6808, 0.149], ["O", 0.5965, 0.4384, 0.3141], ["O", 0.3734, 0.359, 0.8831], ["O", 0.5687, 0.7081, 0.9968], ["O", 0.6798, 0.7383, 0.2182], ["O", 0.2999, 0.0293, 0.844]]}, "run_times": ["r²SCAN and HSE06 on the channel's crystal in our DFT code (8 atoms): 44 s on 16 vCPUs (Intel Xeon).", "melt, quench and vibrations of the glass with PET-MAD, 6 runs (111 atoms): 844 to 1,694 s each on 4 vCPUs (AMD EPYC, Intel Xeon).", "r²SCAN relaxation of the glass in our DFT code, 6 runs (111 atoms): 128 to 650 s each on 16 vCPUs (AMD EPYC).", "levels of the glass in our DFT code, once with HSE06 and twice with dielectric-dependent PBE0, 6 runs (111 atoms): 292 to 588 s each on 16 vCPUs (AMD EPYC, Intel Xeon).", "melt and quench of the insulator on the channel with PET-MAD, 10 runs (239 atoms): 868 to 1,263 s each on 16 vCPUs (AMD EPYC).", "r²SCAN relaxation of the stack in our DFT code, 10 runs (239 atoms): 219 to 522 s each on 16 vCPUs (AMD EPYC, Intel Xeon)."]}